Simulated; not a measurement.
{"formula": "Mg2Rh5GaSi2", "space_group": "P4/mbm", "property": "optical response and colour of a metal", "method": {"name": "r²SCAN", "program": "dft", "known_error": "In our tests on 21 metals, its reflectance near 633 nm missed the measured one by 4 percentage points in the median, but by 19 to 28 in copper, TiN and AuAl₂, and in an earlier test by 38 in VN."}, "notes": ["The spectrum is that of independent particles, without local fields or spin–orbit coupling. The free electrons' damping isn't calculated, but taken as 0.1 eV. The transitions between bands are smeared by 0.1 eV, and their lifetimes, which would smooth peaks and dips, are left out.", "A reflectance is a flat surface's at normal incidence, and the colour is that of its mirror reflection in daylight. They and ε are means over polarisations. The film is free-standing and has that mean ε, and the sunlight is AM1.5G. The sphere is far smaller than the wavelength, and a value for a range is a mean over photon energy.", "The lowest plasmon is taken as the first energy at which ε₁ rises through zero with an ε₂ under 2, or under 5 if that zero is sharp. The strongest peak of energy loss can lie far higher. Over 8 eV ε₁ often grazes zero, so the plasmon can be many eV wide, and another zero could have counted. Its energy hasn't been tested against measurement."], "values": {"unscreened_plasma_energy_of_free_electrons_eV": 3.27, "least_unscreened_plasma_energy_over_polarisations_eV": 2.22, "polarisation_of_plasmon_and_onset": "along c", "lowest_plasmon_eV": 19.59, "interband_onset_eV": null, "reflectance_percent": {"450 nm": 44, "550 nm": 51, "633 nm": 54, "650 nm": 54}, "permittivity_at_633_nm": {"ε1": -1.4, "ε2": 17}, "interband_ε2": {"0.5 eV": 37, "0.75 eV": 45, "1 eV": 35, "1.25 eV": 30, "1.5 eV": 22, "2 eV": 16, "3 eV": 11, "5 eV": 7.3}, "plasmonic_quality_−ε1/ε2_at_633_nm": 0.08, "colour_CIELAB": {"L*": 77, "a*": 1, "b*": 8, "C*": 8}, "sunlight_absorbed_by_an_opaque_piece_percent": 45, "daylight_through_a_10_nm_film_percent": 31, "width_of_hyperbolic_range_eV": 0.0, "absorption_of_a_small_sphere_in_water_um2_per_um3": {"400 to 700 nm": 19, "700 to 1350 nm": 5.5}, "mean_interband_ε2_from_800_to_2500_nm": 34}, "structure": {"cell": {"a": 9.546, "c": 3.191}, "sites": [["Mg", "4g", 0.1707, 0.6707, 0], ["Rh", "2c", 0, 0.5, 0.5], ["Rh", "8j", 0.0734, 0.2028, 0.5], ["Ga", "2a", 0, 0, 0], ["Si", "4g", 0.3699, 0.8699, 0]], "relaxed_in": "r²SCAN", "starting_structure": "a calculated one from the Alexandria database"}, "ground_state": {"method": "r²SCAN", "program": "dft", "energy_above_hull_meV_per_atom": 20, "magnetic_order": "none"}, "notes_on_the_results": {"notes": ["The free electrons' plasma energy is 3.27 eV (2.2 across c and 4.7 along c). The plasmon is given for light polarised along c, where the crystal conducts best. That polarisation's ε₁ first rises through zero at 2.98 eV, but with an ε₂ of 7.7 that is too damped to count as a plasmon. The lowest zero that is sharp, or has little loss, is the plasmon at 19.59 eV.", "For light polarised along c, the ε₂ of the transitions between bands is already over 1 at 0.3 eV, the lowest energy that is looked at, so no onset is given. A clear window, in which it stays under 1 just above the plasmon, is looked for only where the plasmon lies under 5 eV.", "At 633 nm, by axis, ε is 2.6 + 18i across c and −9.4 + 16i along c. Depending on the polarisation, it reflects 49% across c and 64% along c, a contrast of 15 points.", "The absorption of a small sphere of it in water has no strong, clear peak between 0.5 and 5 eV, but rises to 45 μm² per μm³ by 5 eV. The sphere's plasmon needs ε₁ near −3.5 and a small ε₂.", "From 1.16 eV to 2.92 eV, ε₁ is negative for one polarisation and positive for another, and that is the widest of several such stretches. But to count as hyperbolic it has to be larger in size than ε₂ in both, and no such range is 0.05 eV wide. Within that stretch it comes nearest at 1.72 eV, where ε is 3.6 + 19i across c and −11 + 18i along c."]}, "run_times": {"this_property": ["r²SCAN single point with independent-particle optics (20 atoms, 224 k-points, 112-point k-mesh for the optics, 269 bands, k·p interpolation between the k-points): 4.0 min on 4 vCPUs (Intel Xeon)."]}}